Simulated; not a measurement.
{"material": "amorphous Si₁₂Se₈₈", "nominal_atomic_percent": {"Se": 88.0, "Si": 12.0}, "how_its_cells_were_made": "A learned potential (a NEP) cooled 6 melts of about 100 atoms (starting temperature 1200 K) at 0.7 K/ps, under 0.3 GPa, and another, PET-MAD, annealed them. VASP, in r²SCAN+rVV10 without spin, then relaxed each glass's atoms and volume at 0 K. The melts were cooled under a load, which was chosen to bring six trial glasses near their measured densities. So fast a quench leaves more disorder than a real glass has, and the composition may really crystallise or unmix.", "cell": "Number 6 of 6. One cell's values scatter about the glass's.", "atoms_in_the_cell": {"Se": 88, "Si": 12}, "structure": {"method": "A learned potential's quench, last relaxed in r²SCAN+rVV10 by our DFT code.", "cubic_cell_side_angstrom": 14.573, "positions_angstrom": {"Se": [[5.54, 7.67, 4.71], [9.53, 3.53, 4.82], [9.21, 7.49, 3.53], [0.84, 3.55, 12.1], [7.02, 5.97, 10.45], [7.69, 11.76, 12.33], [14.31, 3.06, 1.21], [3.22, 12.36, 4.67], [2.2, 0.44, 7.84], [11.96, 2.55, 12.58], [7.67, 8.37, 13.36], [2.66, 8.78, 9.25], [1.8, 5.92, 0.33], [7.91, 0.07, 1.61], [14.44, 5.72, 3.59], [2.65, 8.94, 6.93], [11.75, 8.0, 6.98], [3.32, 2.62, 14.37], [1.01, 4.31, 8.7], [12.8, 7.54, 11.02], [4.93, 6.22, 9.3], [7.58, 13.76, 6.66], [7.21, 8.68, 3.31], [9.46, 11.39, 1.78], [7.92, 1.94, 12.7], [5.01, 10.29, 14.57], [2.11, 1.07, 3.58], [12.27, 5.33, 4.53], [3.79, 6.79, 3.45], [13.82, 2.89, 7.96], [0.75, 7.49, 6.67], [11.25, 11.0, 6.41], [13.34, 10.61, 12.42], [0.46, 14.27, 6.48], [0.7, 10.01, 9.74], [9.48, 3.33, 0.93], [12.65, 11.13, 4.48], [3.52, 5.68, 11.09], [2.41, 4.53, 6.84], [6.45, 5.09, 14.16], [14.18, 0.78, 0.69], [10.71, 14.36, 14.14], [10.16, 14.34, 4.97], [4.3, 3.23, 7.33], [4.13, 11.69, 11.12], [0.87, 11.92, 6.73], [1.08, 10.55, 0.62], [0.11, 12.08, 13.6], [5.35, 2.8, 2.62], [10.71, 8.63, 10.62], [4.2, 7.5, 12.47], [7.05, 12.71, 8.72], [10.59, 13.8, 8.5], [6.5, 11.84, 3.49], [3.95, 1.13, 6.36], [12.55, 5.43, 10.08], [4.96, 0.55, 9.91], [2.21, 8.59, 3.29], [12.45, 12.46, 7.86], [11.54, 14.45, 3.01], [10.0, 7.78, 8.5], [4.44, 12.01, 6.7], [13.09, 8.92, 3.78], [10.63, 1.81, 5.99], [4.83, 13.55, 3.42], [11.14, 10.71, 13.3], [7.37, 3.6, 5.74], [7.71, 9.99, 6.37], [10.29, 2.85, 9.5], [1.43, 12.12, 9.05], [1.94, 0.09, 11.85], [13.71, 1.08, 9.47], [12.4, 5.62, 6.82], [3.16, 11.47, 1.01], [6.36, 1.87, 4.51], [8.44, 10.82, 8.5], [11.71, 6.06, 1.15], [7.6, 9.64, 11.32], [4.58, 2.65, 10.98], [1.71, 14.56, 1.57], [13.23, 7.84, 0.5], [5.21, 14.02, 13.6], [10.88, 13.89, 10.83], [14.56, 6.73, 13.56], [9.6, 5.51, 12.35], [3.12, 3.21, 3.21], [9.57, 6.87, 1.19], [11.49, 10.47, 1.09]], "Si": [[4.06, 13.91, 11.61], [5.49, 11.85, 12.96], [1.36, 3.76, 14.33], [9.02, 1.28, 0.01], [6.34, 6.72, 12.55], [9.95, 13.62, 1.6], [0.41, 7.77, 4.45], [8.39, 3.99, 13.61], [2.69, 2.21, 12.22], [6.55, 11.9, 5.77], [11.73, 1.44, 10.57], [11.03, 4.13, 11.24]]}}, "density": {"method": "The volume that VASP's r²SCAN+rVV10 gave after the learned potential's quench.", "known_error": "It was about 4% under the measured density in 32 chalcogenide glasses and films.", "g_per_cm3": 3.91}, "thermal_conductivity": {"method": "Calculated by the harmonic theory of Allen and Feldman, in r²SCAN+rVV10 without spin, by our plane-wave PAW DFT code. That relaxed the cell's atoms again at its volume, to 0.003 eV/Å, and found its force constants by perturbation theory, at 300 eV and Γ. They were interpolated to 4×4×4 wavevectors, with the long-ranged forces of the Born charges. A mode's diffusivity sums its couplings to the others by the heat flux, and we gave that sum's delta function a Gaussian's standard deviation of 0.38 meV, which is four spacings of the lower half of the modes. The modes have Bose–Einstein statistics, and the structure is frozen at every temperature. Anharmonicity, the long free paths of sound waves, any electrons' heat and a film's interfaces are left out.", "known_error": "It usually reads low, and it failed its check on changes. For about 35 chalcogenide glasses and films at room temperature, it gave a median of about 0.75 of the measured value, and 0.6 to 1.15 for eight in ten. Most bulk selenides read about 0.7, as did Ge₂Sb₂Te₅, the best-measured film, while one laboratory's films and two Te-rich glasses mostly read high. It followed the changes among bulk Ge–Ga–Se glasses, but among like tellurides it did worse than assuming none. Other temperatures are unchecked, and many such glasses soften or crystallise below 600 K.", "cautions": ["Some of these results are doubtful; see the notes after them."], "at_300_k_w_per_m_k": 0.128, "along_x_y_and_z_at_300_k_w_per_m_k": [0.144, 0.134, 0.108], "by_temperature_w_per_m_k": {"100 K": 0.118, "150 K": 0.124, "200 K": 0.126, "250 K": 0.128, "300 K": 0.128, "400 K": 0.129, "500 K": 0.13, "600 K": 0.13}, "notes_on_the_results": {"cautions": ["In this cell, some interpolated modes away from Γ are imaginary, and are left out."]}}, "dielectric_response": {"method": "Perturbation theory in r²SCAN+rVV10 by our DFT code, on one shifted k-point, with the ions' part from the harmonic modes at Γ. One soft mode can dominate that part in a cell.", "known_error": "These weren't checked against measurements, and defect levels in a quenched cell's gap can inflate them. In 99 chalcogenide cells the electronic constant was a median 6% above that of a method in VASP, and the static one 9%.", "electronic_dielectric_constant": 6.37, "static_dielectric_constant": 8.93, "mean_born_charges_e": {"Se": -0.3, "Si": 2.22}}, "run_times": ["r²SCAN+rVV10 relaxation, perturbation theory with a field and Allen–Feldman sums in our DFT code (100 atoms): 967 s on 16 vCPUs (AMD EPYC)."]}